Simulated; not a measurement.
{"formula": "C14H14ClNO6", "space_group": "P-1", "property": "refractive index and optical absorption", "method": {"name": "r²SCAN+rVV10 by independent particles, moved to HSE06's gap, without excitons, local fields, phonons or spin–orbit coupling", "program": "dft", "known_error": "In our tests on three crystals of molecules or rare-gas atoms the refractive index was 6 to 9% too high, partly because their relaxed cells are denser than the measured ones."}, "notes": ["Local fields, which are strong in a molecule or a molecular ion, would lower the index most along its bonds, and can halve the birefringence, though they hardly changed a carbonate's.", "The onsets rest on HSE06's gap, which is too narrow in such crystals, and leave out excitons, which lower a real edge and so take back much of that error, or reverse it. In our two tests, that gap lay 0.3 and 0.4 eV above the measured edge of absorption.", "Coordinates of k are in the reciprocal axes of the conventional cell.", "The remaining notes are on the crystal's structure and ground state.", "In a crystal of molecules, the gap in r²SCAN+rVV10 was typically 35 to 45% narrower than by G₀W₀ in our tests."], "values": {"refractive_index_at_long_wavelengths": 1.77, "electronic_permittivity": 3.14, "refractive_index_at_589_nm": 1.83, "refractive_index_at_589_nm_by_polarisation": {"at 46° from b": 1.54, "at 36° from a": 1.85, "at 25° from c": 2.05}, "birefringence_at_long_wavelengths": 0.427, "birefringence_at_589_nm": 0.512, "abbe_number": 17, "onset_of_direct_absorption_at_1_per_μm_eV": 3.82, "onset_above_band_gap_eV": 0.02, "onset_of_direct_absorption_at_10_per_μm_eV": 3.83, "direct_absorption_at_589_nm_per_μm": 0, "efficiency_of_an_ideal_solar_cell_0.5_μm_thick_by_direct_absorption_percent": 0.2}, "structure": {"cell": {"a": 5.487, "b": 8.973, "c": 14.724, "alpha": 74.04, "beta": 82.18, "gamma": 72.84}, "sites": [["C", "2i", 0.0287, 0.2595, 0.2363], ["C", "2i", 0.0832, 0.6637, 0.0882], ["C", "2i", 0.1899, 0.1728, 0.0308], ["C", "2i", 0.1991, 0.8089, 0.4432], ["C", "2i", 0.2405, 0.0209, 0.1097], ["C", "2i", 0.2737, 0.1363, 0.249], ["C", "2i", 0.2886, 0.8354, 0.5196], ["C", "2i", 0.2986, 0.3382, 0.5123], ["C", "2i", 0.3393, 0.6188, 0.8519], ["C", "2i", 0.3604, 0.7079, 0.3909], ["C", "2i", 0.3726, 0.0331, 0.1892], ["C", "2i", 0.3867, 0.3663, 0.588], ["C", "2i", 0.4375, 0.1249, 0.3236], ["C", "2i", 0.4577, 0.2385, 0.4577], ["H", "2i", 0.0029, 0.8644, 0.4246], ["H", "2i", 0.0644, 0.3338, 0.8542], ["H", "2i", 0.0611, 0.9904, 0.135], ["H", "2i", 0.1076, 0.5585, 0.0608], ["H", "2i", 0.1015, 0.393, 0.4946], ["H", "2i", 0.1619, 0.9104, 0.5618], ["H", "2i", 0.1697, 0.3004, 0.3651], ["H", "2i", 0.2633, 0.6633, 0.1111], ["H", "2i", 0.2637, 0.445, 0.6296], ["H", "2i", 0.2942, 0.5055, 0.8871], ["H", "2i", 0.3324, 0.0481, 0.742], ["H", "2i", 0.3661, 0.9236, 0.0804], ["H", "2i", 0.4343, 0.6558, 0.8987], ["H", "2i", 0.4558, 0.6063, 0.787], ["O", "2i", 0.0166, 0.8084, 0.0135], ["O", "2i", 0.052, 0.6365, 0.7191], ["O", "2i", 0.1064, 0.7461, 0.831], ["O", "2i", 0.3245, 0.2646, 0.0087], ["O", "2i", 0.3445, 0.9742, 0.6682], ["O", "2i", 0.3996, 0.0667, 0.8007], ["N", "2i", 0.3459, 0.2234, 0.382], ["Cl", "2i", 0.2384, 0.6703, 0.299]], "relaxed_in": "r²SCAN+rVV10", "starting_structure": "a measured one from the Crystallography Open Database"}, "ground_state": {"method": "r²SCAN+rVV10", "program": "dft", "energy_above_hull_meV_per_atom": 237, "magnetic_order": "none"}, "notes_on_the_results": {"notes": ["Every transition is moved up by 0.75 eV, which makes the least direct gap 3.82 eV, as in HSE06. The band gap in HSE06 is 3.80 eV, and without phonons nothing is absorbed between the two.", "The transition across r²SCAN+rVV10's least direct gap, at the zone-boundary point k = (0.5, 0.5, 0.5), is allowed: its Kane energy 2|p|²/m is 1.13 eV, as a mean over polarisations.", "Some polarisation reaches 1 per μm at 3.82 eV, and each has done so by 4.58 eV. But they don't all reach it at once until 4.75 eV.", "Up to 11 eV, the mean ε₂, smoothed by 0.1 eV, has 6 peaks, of which the lowest in energy and the most prominent are 2.8 at 4.0 eV, 3.4 at 4.9 eV, 1.9 at 5.7 eV and 1.6 at 6.9 eV.", "The remaining notes are on the crystal's structure and ground state.", "Its volume ends 5% smaller than in the measured structure from which it began. The calculation leaves out thermal and zero-point expansion."]}, "run_times": {"this_property": ["HSE06 single point with band energies (72 atoms, 8 k-points, bands at 4 k-points): 48 s on 32 vCPUs (Intel Xeon).", "r²SCAN+rVV10 single point with independent-particle optics (72 atoms, 30 k-points, 284 bands, k·p interpolation between the k-points): 89 s on 16 vCPUs (Intel Xeon).", "r²SCAN+rVV10 single point with independent-particle optics (72 atoms, 30 k-points, 1 k-point for the optics, 99 empty bands): 36 s on 16 vCPUs (Intel Xeon).", "Together these used 59 vCPU-minutes."]}}